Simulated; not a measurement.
{"formula": "Pd4Cu2Zn", "space_group": "P1", "property": "Bader charges", "method": {"name": "r²SCAN, with Bader's analysis of the density", "program": "our DFT code", "known_error": "In our tests on over 100 crystals, our DFT code's and VASP's mean charges of an element differed by 0.01 e in the median, and by about 0.3 e at most, in perchlorates, where our DFT code's match a calculation with all the electrons."}, "notes": ["Sites are numbered by element in the order of the structure's list, and are given only where an element's atoms differ by 0.05 e or more.", "A Bader charge is not an oxidation state: in a salt it's usually smaller, and in an alloy it also counts how the atoms share the space.", "Our own script averages the atoms' charges, and gives any maximum of the density on a bond between two like atoms of a non-metal or metalloid to those atoms.", "Electrons between the atoms, as in an electride, count as an atom's unless the density has a maximum there."], "structure": {"cell": {"a": 4.791, "b": 6.435, "c": 6.913, "alpha": 68.28, "beta": 80.79, "gamma": 81.06}, "sites": [["Pd", "1a", 0, 0, 0], ["Pd", "1a", 0.0024, 0.3622, 0.6419], ["Pd", "1a", 0.3318, 0.4368, 0.2875], ["Pd", "1a", 0.4652, 0.9651, 0.2011], ["Pd", "1a", 0.4797, 0.6048, 0.587], ["Pd", "1a", 0.5353, 0.1407, 0.7674], ["Pd", "1a", 0.8467, 0.1692, 0.3587], ["Pd", "1a", 0.9084, 0.7541, 0.7592], ["Cu", "1a", 0.0051, 0.7655, 0.3864], ["Cu", "1a", 0.1792, 0.3697, 0.9765], ["Cu", "1a", 0.389, 0.7317, 0.9188], ["Cu", "1a", 0.6766, 0.3677, 0.9778], ["Zn", "1a", 0.2989, 0.0156, 0.5454], ["Zn", "1a", 0.8082, 0.6056, 0.1759]], "relaxed_in": "r²SCAN", "starting_structure": "a calculated one from the Alexandria database"}, "values": {"mean_charges_e": {"Pd": -0.22, "Cu": 0.18, "Zn": 0.51}, "charges_of_unlike_sites_e": {"Pd1": -0.22, "Pd2": -0.18, "Pd3": -0.28, "Pd4": -0.2, "Pd5": -0.18, "Pd6": -0.2, "Pd7": -0.22, "Pd8": -0.25}, "mean_basin_volumes_Å3": {"Pd": 16.0, "Cu": 11.0, "Zn": 11.2}}, "ground_state": {"method": "r²SCAN", "program": "our DFT code", "energy_above_hull_meV_per_atom": 82, "magnetic_order": "none"}, "run_times": {"this_property": ["Our DFT code, r²SCAN single point with Bader charges (14 atoms, 448 k-points): 2.0 min on 16 vCPUs (Intel Xeon)."]}}